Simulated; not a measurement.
{"material": "amorphous SiO₂/largely crystalline HfO₂ with an oxide layer of Po, at 3.6×10¹⁴ cations/cm²", "family": "thinner and thicker dipole layers between amorphous silica and largely crystalline hafnia", "design": {"dopant": "Po", "codopant": null, "share": 50, "cations": 4}, "added_cations_1e14_per_cm2": {"Po": 3.63}, "method": "Learned potentials made this structure. NEP89 quenched the two films, and PET-MAD relaxed them, and then, with every mass set to 25 u, melted the middle of the stack at 5000 K, held it at 3200 K for 4.5 ps, cooled it to 1400 K in 9 ps and then to 100 K, and relaxed it. r²SCAN at 500 eV (PAW, Γ point, dipole correction) then relaxed it for up to 12 steps, towards 0.12 eV/Å. Atoms tagged 0 stayed where the potentials put them, and those tagged 2 moved as one body. The undoped stacks' and crystalline oxides' values were calculated beforehand in the DFT code, with the same PAW files. A threshold shift is the vacuum step of a blank, which is the same stack with a layer of HfO₂, less this stack's. The blank's layer has as many cations as this one. What HSE06 adds to the blank is taken from a blank with eight. No cell was tested for whether bonds still join the silica to the hafnia.", "check_against_measurements": "At this dose the method failed its check. With La, Al and Y, mean shifts from the blank were 0.165 V off, where predicting no shift gives 0.166, though the three came out in the measured order. From the stack with no layer, which wasn't the check's zero, they were 0.05 V off. The measured values were interpolated or scaled from other doses, and the other elements and quantities are unchecked at this one. No measured shift was compared for Po.", "limits": "There is no silicon channel, gate metal or fixed charge, and the layer was put at the interface by hand. The potentials have no explicit long-range electrostatics. PET-MAD's energies favour large dipoles more than r²SCAN's do, so it probably exaggerates differences between layers. The slab's free faces can set its gap. The melt's height is fixed by an assumed volume for each oxide, which the added thickness mostly repeats.", "note": "This is one small glass. Its step scatters from glass to glass by 0.6 to 1.2 V, depending on the layer, so only the mean of many is a prediction. A state's shares are as the DFT code divides it among the atoms, and another division would give other shares.", "zero_of_the_shifts": "The blank only adds HfO₂ to HfO₂, which should shift nothing, yet its vacuum step lies 0.21 ± 0.05 V from that of the stack with no layer, for an unknown cause. So the zero of these shifts is unsure by about that much, and those from the blank were mostly more negative than the measured ones.", "threshold_shift_of_all_cells_V": {"mean": -0.795, "standard_error": 0.072, "cells": 125, "mean_from_the_stack_with_no_layer": -0.567}, "r2SCAN": {"vacuum_step_hafnia_less_silica_eV": -0.187, "slab_gap_eV": 1.888, "highest_filled_state_shares": {"O": 0.96, "Si": 0.0, "Hf": 0.04, "Po": 0.0}, "lowest_empty_state_shares": {"O": 0.46, "Si": 0.01, "Hf": 0.05, "Po": 0.48}, "threshold_shift_V": -2.288, "largest_force_left_eV_per_angstrom": 0.053, "dopants": {"Po": {"effective_coordination_number": 3.94, "oxygen_bond_angstrom": 2.111, "share_of_its_oxygens_on_Si": 0.19, "share_of_its_oxygens_on_Hf": 0.88}}, "Si_O_Si_bridges": 42, "oxygens_on_one_Si": 12, "O_O_bonds": 0}, "structure_from_the_learned_potentials": {"cell_angstrom": [10.5, 10.5, 28.0], "elements": "O O O O O O Si Si Si O O O Si O Si Si Si Si O O O O O Si O O O Si O O Si O O O Si O O O Si O O Si O O O O O Si Si O Si O O O O O Si O O Si O Si O Si Si Si O O Si O O O O Hf Hf O Hf Hf O O Hf O O O Hf O O O O O O O Hf O Hf O O O O O Hf Hf O O O Hf Hf Hf O Hf O Hf O O O Hf O Hf O O O O O Hf O O O O O Hf O O Hf O Hf O O O Hf O O Hf Hf O Po O O O Po Po O O O O O Po", "tags": "110011000000110100011000011101011011011011000001000010111000010101010111122221121222212121222121212221222112111121121212212111122212111111112212111111111111", "positions_angstrom": [[0.337, 8.731, 15.719], [3.433, 2.865, 10.888], [2.245, 6.961, 6.06], [9.739, 0.756, 5.273], [8.241, 10.005, 10.576], [5.608, 10.202, 10.684], [4.377, 3.445, 6.841], [8.325, 4.834, 6.621], [2.793, 5.748, 6.988], [3.972, 4.904, 6.209], [1.731, 2.239, 8.911], [9.006, 8.667, 5.601], [6.221, 8.303, 13.736], [6.528, 8.512, 15.327], [6.05, 4.673, 8.849], [6.97, 10.468, 11.474], [5.438, 9.182, 6.677], [8.047, 7.608, 6.398], [8.058, 1.578, 7.044], [10.017, 1.355, 10.777], [8.985, 5.949, 16.395], [2.16, 9.079, 7.81], [0.265, 2.458, 6.85], [9.608, 6.411, 8.632], [4.755, 3.789, 8.401], [6.931, 3.73, 9.864], [0.184, 2.081, 13.136], [9.818, 10.255, 10.884], [3.973, 8.956, 6.002], [8.836, 3.491, 11.67], [6.451, 1.424, 6.921], [7.038, 1.586, 11.676], [2.015, 0.953, 11.564], [10.213, 9.863, 7.48], [10.21, 2.689, 11.706], [2.71, 5.217, 10.214], [1.187, 9.284, 5.403], [5.434, 5.926, 9.663], [2.648, 1.63, 10.163], [9.506, 5.06, 7.734], [9.406, 6.242, 10.229], [0.681, 10.34, 15.448], [5.422, 9.258, 8.32], [1.712, 4.614, 7.46], [3.032, 2.526, 6.727], [6.487, 8.022, 6.271], [5.645, 2.652, 6.209], [3.846, 6.311, 9.81], [9.346, 2.083, 6.184], [3.34, 6.514, 8.3], [2.411, 8.58, 6.274], [6.914, 4.845, 7.468], [6.818, 9.509, 12.809], [8.411, 7.38, 8.007], [0.4, 9.52, 9.907], [10.048, 9.376, 12.258], [2.516, 4.124, 11.347], [0.404, 7.352, 8.403], [8.251, 6.157, 5.684], [1.647, 2.975, 7.482], [6.047, 0.08, 6.118], [1.651, 1.337, 13.146], [5.942, 1.275, 8.454], [7.252, 3.209, 11.37], [10.173, 9.781, 5.859], [5.12, 0.084, 9.206], [8.738, 3.546, 5.7], [7.129, 1.343, 14.665], [0.667, 8.96, 8.424], [3.587, 0.552, 9.428], [5.087, 3.393, 14.714], [4.542, 8.406, 13.901], [3.786, 6.032, 14.848], [2.09, 4.607, 21.195], [9.088, 4.601, 21.201], [0.339, 0.466, 20.903], [0.344, 7.191, 22.296], [7.024, 2.426, 18.787], [10.34, 2.852, 17.211], [7.342, 5.716, 20.916], [3.418, 6.938, 12.999], [7.342, 0.467, 20.91], [5.593, 6.047, 22.727], [0.323, 3.187, 20.712], [3.84, 1.938, 22.296], [2.273, 9.704, 19.115], [2.089, 0.798, 22.713], [5.018, 1.882, 18.454], [5.587, 3.235, 22.68], [5.654, 4.332, 19.008], [2.099, 8.491, 22.659], [3.858, 8.44, 20.708], [0.335, 1.939, 22.295], [0.704, 6.757, 17.442], [3.849, 7.193, 22.295], [8.925, 1.744, 19.245], [9.094, 8.488, 22.673], [5.013, 0.038, 16.419], [2.095, 6.051, 22.719], [2.082, 3.237, 22.662], [5.594, 9.852, 21.191], [0.002, 6.68, 15.328], [9.09, 0.793, 22.721], [3.843, 0.467, 20.901], [5.599, 8.489, 22.671], [0.307, 4.769, 17.896], [2.874, 4.173, 14.881], [5.593, 4.602, 21.204], [7.531, 3.626, 17.261], [3.666, 0.285, 18.148], [1.091, 5.0, 15.422], [3.713, 3.453, 18.588], [5.585, 0.792, 22.719], [9.216, 4.866, 19.02], [3.148, 8.338, 16.909], [7.338, 1.939, 22.303], [10.156, 9.91, 18.346], [9.09, 9.852, 21.194], [0.937, 3.699, 11.318], [9.097, 6.045, 22.725], [3.848, 3.188, 20.715], [2.409, 1.808, 18.682], [3.846, 5.715, 20.911], [6.622, 4.789, 14.213], [1.585, 7.329, 13.466], [5.467, 9.976, 18.967], [1.656, 0.139, 16.749], [9.081, 3.236, 22.679], [7.336, 3.186, 20.718], [2.092, 9.856, 21.188], [8.222, 3.823, 14.678], [0.34, 5.713, 20.91], [4.683, 7.489, 16.028], [2.682, 2.347, 13.887], [0.207, 1.3, 18.653], [6.053, 5.691, 16.057], [9.859, 0.75, 15.479], [2.976, 4.853, 12.734], [8.612, 2.276, 15.901], [1.969, 4.543, 19.009], [0.338, 8.438, 20.71], [7.346, 7.192, 22.302], [1.202, 8.686, 17.74], [7.348, 8.437, 20.713], [6.769, 9.581, 17.406], [7.451, 1.162, 17.228], [9.479, 6.73, 13.528], [3.3, 3.689, 16.689], [7.311, 5.665, 17.732], [10.482, 7.332, 11.903], [6.422, 6.738, 13.38], [3.729, 7.354, 11.049], [1.535, 0.008, 14.062], [5.817, 7.67, 17.679], [6.363, 4.049, 12.39], [5.184, 1.332, 14.608]]}, "structure_after_r2SCAN": {"cell_angstrom": [10.5, 10.5, 28.0], "elements": "O O O O O O Si Si Si O O O Si O Si Si Si Si O O O O O Si O O O Si O O Si O O O Si O O O Si O O Si O O O O O Si Si O Si O O O O O Si O O Si O Si O Si Si Si O O Si O O O O Hf Hf O Hf Hf O O Hf O O O Hf O O O O O O O Hf O Hf O O O O O Hf Hf O O O Hf Hf Hf O Hf O Hf O O O Hf O Hf O O O O O Hf O O O O O Hf O O Hf O Hf O O O Hf O O Hf Hf O Po O O O Po Po O O O O O Po", "tags": "110011000000110100011000011101011011011011000001000010111000010101010111122221121222212121222121212221222112111121121212212111122212111111112212111111111111", "positions_angstrom": [[0.752, 8.843, 15.687], [3.501, 2.91, 10.828], [2.245, 6.961, 6.06], [9.739, 0.756, 5.273], [8.302, 10.069, 10.45], [5.653, 10.234, 10.664], [4.377, 3.445, 6.841], [8.325, 4.834, 6.621], [2.793, 5.748, 6.988], [3.972, 4.904, 6.209], [1.731, 2.239, 8.911], [9.006, 8.667, 5.601], [6.478, 8.374, 13.623], [6.794, 8.666, 15.193], [6.05, 4.673, 8.849], [7.053, 10.536, 11.368], [5.438, 9.182, 6.677], [8.047, 7.608, 6.398], [8.058, 1.578, 7.044], [10.093, 1.316, 10.881], [9.174, 6.363, 16.108], [2.16, 9.079, 7.81], [0.265, 2.458, 6.85], [9.608, 6.411, 8.632], [4.755, 3.789, 8.401], [6.966, 3.761, 9.851], [0.347, 2.146, 13.165], [9.866, 10.222, 10.88], [3.973, 8.956, 6.002], [8.933, 3.491, 11.608], [6.451, 1.424, 6.921], [7.069, 1.644, 11.634], [2.102, 1.002, 11.515], [10.213, 9.863, 7.48], [10.303, 2.692, 11.733], [2.71, 5.243, 10.176], [1.187, 9.284, 5.403], [5.442, 5.928, 9.658], [2.701, 1.668, 10.125], [9.506, 5.06, 7.734], [9.452, 6.289, 10.244], [1.133, 10.421, 15.409], [5.422, 9.258, 8.32], [1.712, 4.614, 7.46], [3.032, 2.526, 6.727], [6.487, 8.022, 6.271], [5.645, 2.652, 6.209], [3.858, 6.326, 9.797], [9.346, 2.083, 6.184], [3.34, 6.514, 8.3], [2.411, 8.58, 6.274], [6.914, 4.845, 7.468], [6.996, 9.633, 12.728], [8.411, 7.38, 8.007], [0.47, 9.542, 9.896], [10.036, 9.242, 12.184], [2.577, 4.154, 11.318], [0.404, 7.352, 8.403], [8.251, 6.157, 5.684], [1.647, 2.975, 7.482], [6.047, 0.08, 6.118], [1.836, 1.418, 13.098], [5.942, 1.275, 8.454], [7.337, 3.268, 11.352], [10.173, 9.781, 5.859], [5.125, 0.085, 9.195], [8.738, 3.546, 5.7], [7.686, 1.395, 14.537], [0.667, 8.96, 8.424], [3.602, 0.56, 9.389], [5.496, 3.378, 14.757], [4.812, 8.416, 13.766], [4.197, 6.003, 14.664], [2.645, 4.832, 21.003], [9.642, 4.826, 21.009], [0.894, 0.69, 20.712], [0.899, 7.415, 22.105], [7.552, 2.575, 18.644], [10.884, 3.0, 17.066], [7.897, 5.941, 20.725], [3.572, 7.008, 12.976], [7.897, 0.692, 20.718], [6.148, 6.272, 22.536], [0.878, 3.412, 20.521], [4.395, 2.162, 22.104], [2.826, 9.877, 18.93], [2.644, 1.022, 22.522], [5.531, 2.095, 18.259], [6.142, 3.46, 22.489], [6.194, 4.538, 18.831], [2.654, 8.715, 22.468], [4.413, 8.664, 20.516], [0.89, 2.164, 22.104], [1.033, 6.873, 17.31], [4.404, 7.418, 22.104], [9.461, 1.931, 19.083], [9.649, 8.713, 22.482], [5.419, 0.259, 16.227], [2.65, 6.276, 22.528], [2.637, 3.462, 22.471], [6.149, 10.077, 21.0], [0.369, 6.841, 15.224], [9.645, 1.017, 22.529], [4.398, 0.692, 20.71], [6.154, 8.714, 22.479], [0.941, 4.878, 17.746], [3.165, 4.22, 14.791], [6.148, 4.826, 21.012], [8.12, 3.788, 17.164], [4.155, 0.534, 17.994], [1.415, 5.104, 15.411], [4.285, 3.678, 18.436], [6.14, 1.017, 22.527], [9.764, 5.101, 18.783], [3.529, 8.199, 16.766], [7.893, 2.164, 22.111], [10.679, 10.079, 18.216], [9.644, 10.076, 21.002], [1.005, 3.713, 11.295], [9.652, 6.27, 22.533], [4.403, 3.413, 20.523], [2.914, 2.031, 18.528], [4.401, 5.939, 20.72], [6.975, 4.917, 14.201], [1.756, 7.404, 13.468], [5.988, 10.186, 18.768], [2.245, 0.191, 16.588], [9.636, 3.46, 22.487], [7.891, 3.41, 20.526], [2.647, 10.081, 20.996], [8.586, 3.945, 14.577], [0.895, 5.938, 20.719], [5.123, 7.461, 15.955], [2.888, 2.431, 13.784], [0.732, 1.468, 18.515], [6.41, 5.721, 16.042], [10.351, 0.863, 15.52], [3.057, 4.929, 12.664], [9.102, 2.421, 15.807], [2.575, 4.804, 18.869], [0.893, 8.663, 20.519], [7.901, 7.417, 22.111], [1.687, 8.771, 17.676], [7.903, 8.662, 20.521], [7.206, 9.717, 17.221], [7.937, 1.286, 17.106], [9.744, 6.616, 13.412], [3.625, 3.866, 16.593], [7.858, 5.824, 17.644], [10.646, 7.279, 11.814], [6.822, 6.839, 13.313], [3.752, 7.389, 11.006], [1.808, 0.042, 13.93], [6.295, 7.825, 17.551], [6.512, 4.109, 12.417], [5.76, 1.409, 14.423]]}, "run_times": ["melt and quench of 2 cells with the learned potential PET-MAD, 64 runs (156 atoms): 1,996 to 5,693 s each on 4 vCPUs (AMD EPYC, Intel Xeon).", "r²SCAN relaxation, 128 runs (156 atoms): 351 to 2,498 s each on 16 vCPUs (AMD EPYC, Intel Xeon).", "HSE06 single point, 4 runs (156 atoms): 860 to 1,402 s each on 16 vCPUs (AMD EPYC, Intel Xeon)."]}